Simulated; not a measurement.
{"formula": "FeCuZn4", "space_group": "C2/m", "property": "plasma frequency and Fermi velocity", "method": {"name": "r²SCAN", "program": "The DFT code and BoltzTraP2 26.3.1", "known_error": "In our tests on 28 metals, its plasma frequencies missed the measured ones by 13% in the median and were mostly too high, most of all in the magnets Fe and FeSn, at 1.7 and 2.6 times the measured."}, "notes": ["BoltzTraP2 interpolated the bands from 16420 irreducible k-points. The sums over the Fermi surface are at 300 K, without spin–orbit coupling. The plasma frequency is Drude's, unscreened. All electrons are taken to have one mean free path λ, which isn't calculated. Correlations that make electrons heavier are left out.", "These are the figures of the magnetic order that is given, and can change much with that order.", "The remaining notes are on the crystal's structure and ground state.", "r²SCAN puts the magnetic metals Cr, Fe and Co too low in energy beside many of their compounds, so one that has been made can seem unstable, most of all where that element is among its competing phases.", "r²SCAN can give a metal moments that are too large, or that the real one lacks, and can choose the wrong order."], "values": {"plasma_frequency_eV": 5.01, "rms_fermi_velocity_1e5_m_per_s": 6.18, "resistivity_times_mean_free_path_1e-16_ohm_m2": 13.6, "lowest_plasma_frequency_eV": 4.36, "highest_plasma_frequency_eV": 5.9, "resistivity_times_mean_free_path_along_best_axis_1e-16_ohm_m2": 11.2, "resistivity_times_mean_free_path_along_worst_axis_1e-16_ohm_m2": 15.4}, "structure": {"cell": {"a": 8.848, "b": 2.641, "c": 7.326, "beta": 114.26}, "sites": [["Fe", "2a", 0, 0, 0], ["Cu", "2c", 0, 0, 0.5], ["Zn", "4i", 0.3337, 0, 0.169], ["Zn", "4i", 0.3383, 0, 0.6667]], "relaxed_in": "r²SCAN", "starting_structure": "a calculated one from the Alexandria database"}, "ground_state": {"method": "r²SCAN", "program": "dft", "energy_above_hull_meV_per_atom": 63, "magnetic_order": "antiferromagnetic"}, "notes_on_the_results": {"notes": ["The plasma frequency is 5.90 eV at 8° from c, 4.63 at 8° from the normal to the bc plane and 4.36 along b, with a root mean square of 5.01. On their own k-mesh, these sums have 0.33 states per eV and atom at the Fermi level.", "The resistivity times λ is 11.2 × 10⁻¹⁶ Ω m² at 4° from c, 15.2 along b and 15.4 at 4° from the normal to the bc plane, with a harmonic mean of 13.6.", "The remaining notes are on the crystal's structure and ground state.", "The crystal's relaxation began in space group P-1 with 6 atoms in the primitive cell, and ended within 0.03 Å of the higher symmetry of space group C2/m."]}, "run_times": {"this_property": ["r²SCAN single point with band energies, 41 runs (12 atoms, 624 k-points, spin-polarised): from 33 s (bands at 379 k-points) to 2.6 min (bands at 714 k-points) on 16 vCPUs, summing to 59 min.", "BoltzTraP2, band interpolation and Boltzmann transport, 3 runs (12 atoms): from 6 s (10 bands, 254 irreducible k-points) to 25 s (12 bands, 1,946 irreducible k-points) on 4 vCPUs (AMD EPYC), summing to 40 s.", "BoltzTraP2, band interpolation and Boltzmann transport, 2 runs (12 atoms, 12 bands): 71 s (5,526 irreducible k-points) and 11 min (16,420 irreducible k-points) on 32 vCPUs (AMD EPYC).", "Together these used 22 vCPU-hours."]}}